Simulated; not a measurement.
{"formula": "VCrB3", "space_group": "Cmcm", "property": "surface energy and work function", "of": {"face": "(1 3 1)", "termination": "B, with CrB2 at 0.18 Å beneath it as cut"}, "method": {"name": "r²SCAN on a slab", "program": "dft", "known_error": "In our r²SCAN tests on four faces of Fe and Ni, work functions were 0.25 to 1.0 eV too low, and Fe's mean surface energy matched measurement; other magnets' are untested."}, "notes": ["The surface stress is rough: in our test on one face of a metal, it went from 0.8 to 1.9 N/m with the mesh and the thickness.", "The moments are sizes, for each element's outermost atoms, however deep those lie. Each is within a sphere whose radius is about 0.4 of its atom's shortest bond, so a change in that bond at the face changes the value by that alone.", "The cut breaks 29.7 V–B (2.27 to 2.36 Å), 14.8 Cr–B (2.14 to 2.18 Å), 14.8 Cr–Cr (2.69 to 2.99 Å), 12.4 V–V (2.96 to 2.99 Å), 7.4 B–B (1.71 to 1.76 Å) and 4.9 V–Cr (2.81 Å) bonds per nm², for the two new faces together.", "The slab is bare and stoichiometric. A learned potential (PET-OMat) chose its cut and starting positions, from which r²SCAN relaxed it. A reconstruction may have been missed, and no other thickness was tried.", "The remaining notes are on the crystal's structure and ground state.", "r²SCAN can give a metal moments that are too large, or that the real one lacks, and can choose the wrong order."], "caution": "Some of these results are doubtful; see the notes after them.", "values": {"surface_energy_J_per_m2": 2.55, "work_function_eV": 4.8, "tensile_surface_stress_averaged_over_directions_N_per_m": 4.1, "outer_atoms_move_out_from_slab_middle_A": {"B": -0.06}, "moment_within_spheres_of_topmost_atoms_μB": {"Cr": 1.91}, "their_moment_within_spheres_in_the_crystal_μB": {"Cr": 1.13}}, "structure": {"cell": {"a": 2.994, "b": 18.133, "c": 2.957}, "sites": [["V", "4c", 0, 0.0716, 0.25], ["Cr", "4c", 0, 0.7964, 0.25], ["B", "4c", 0, 0.3806, 0.25], ["B", "4c", 0, 0.4761, 0.25], ["B", "4c", 0, 0.672, 0.25]], "relaxed_in": "r²SCAN", "starting_structure": "a calculated one, made by putting other elements into a structure from the Materials Project or the Crystallography Open Database and relaxing it with the learned potential PET-OMat", "slab": {"atoms": 60, "thickness_A": 11.9, "surface_cell": {"a": 4.21, "b": 9.65, "gamma": 84.0}}}, "ground_state": {"method": "r²SCAN", "program": "dft", "energy_above_hull_meV_per_atom": 0, "magnetic_order": "antiferromagnetic"}, "notes_on_the_results": {"notes": ["The slab was started in the crystal's magnetic order, and no other was tried, but the spins of some Cr atoms near a face turned over."]}, "run_times": {"this_property": ["The learned potential PET-OMat, first guess at the structure, which DFT may not use (20 atoms): 15 s on 4 vCPUs (AMD EPYC).", "The learned potential PET-OMat, screening and relaxations of candidate slabs, 4 runs: from 33 s (at most 96 atoms, 1 face) to 2.2 min (at most 96 atoms, 8 faces) on 16 vCPUs (AMD EPYC), summing to 6.7 min.", "r²SCAN relaxation in a fixed cell, 3 runs (spin-polarised, cell with vacuum): from 60 s (40 atoms, 81 k-points, 5 steps) to 3.5 min (60 atoms, 36 k-points, 6 steps) on 16 vCPUs (AMD EPYC), summing to 6.7 min.", "r²SCAN single point, 6 runs (spin-polarised): from 40 s (20 atoms, 1,320 k-points) to 5.4 min (80 atoms, 60 k-points, cell with vacuum) on 16 vCPUs, summing to 15 min.", "Together these used 7.6 vCPU-hours.", "These runs were for 3 cuts of its faces together."]}}